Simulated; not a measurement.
{"reaction": "ZnH(OMe) → ZnH2 + HCHO", "what": "β-Hydride elimination from OMe in hydrido(methoxo)zinc, in the gas", "ligands": {"OMe": "methoxo"}, "about": "Each species is calculated as one uncharged molecule in vacuum, in its lowest form found, whatever its form in a real solid, liquid or vapour. Molecules are chosen to fill series, and some have never been made.", "series": ["β-Hydride elimination from OMe in MH(OMe), in the gas", "β-Hydride elimination from X in ZnHX, in the gas", "β-Hydride elimination from OMe in Zn(OMe)Z, in the gas"], "method": {"program": "The DFT code, in Gaussian basis sets, with all electrons and scalar relativity (X2C).", "structures": "Shapes, conformers and spins were searched with the learned potential OrbMol-v2. The lowest few of each spin were then relaxed in PBE0-D3(BJ), which also gave the harmonic vibrations. That used x2c-TZVPPall on C and H, and the energies' basis on other atoms.", "energies": "Single points on those structures, each with a search for lower electronic states, in x2c-TZVPPall (quadruple zeta from K on) with added diffuse functions, and with no counterpoise correction. Open shells are unrestricted, and so is a singlet where that lowers it. Each species has the spin that is lowest in ωB97M-V, which is the main method. ωB97M(2) is a double hybrid.", "CCSD(T)": "On restricted Hartree–Fock orbitals, in x2c-TZVPPall, plus MP2's change on going to x2c-QZVPPall with added diffuse functions. Hf to Hg instead have cc-pwCVTZ-PP and cc-pwCVQZ-PP, with core potentials. The valence is correlated, with any shells just under it, and the rest is frozen. It isn't extrapolated to a complete basis.", "thermal_terms": "An ideal gas at 1 bar, of rigid rotors with PBE0-D3(BJ)'s unscaled harmonic vibrations. The entropy of modes under about 100 cm⁻¹ is damped by Grimme's formula. Only one conformer counts, so entropies and free energies of floppy molecules are rough. All the methods share these terms, and the spin–orbit shift.", "charges_and_bond_orders": "Intrinsic charges and spin populations come from the DFT code's own form of intrinsic atomic orbitals, and bond orders are Wiberg–Mayer indices in similar orbitals.", "spin_orbit_coupling": "Only degenerate radicals' first-order lowering is counted, from their PBE0 orbitals, or for a free atom from the DFT code's built-in PBE atom."}, "check_against_measurements": "This kind of step is unchecked, as the check had no such case. On 16 measured enthalpies of reductive elimination (of H2, CH4, SiH4 or a halogen, mostly from groups 13 and 14), ωB97M-V is off by a mean of 11 kJ/mol (3.7%), and passes the marks that were set beforehand.", "check_of_the_search": "Of 139 random reactions that were searched again, with 2.5 times the effort and other random starts, 0 of 263 species and 2 of 32 saddles came out over 4 kJ/mol lower. The largest fall in a barrier was 41 kJ/mol (13%). The reaction enthalpies moved by a mean of 0.1 kJ/mol (0.04%). That leaves out 1 whose repeat hadn't ended.", "products_less_reactants": {"enthalpy_at_298_K_kJ_per_mol": {"ωB97M-V": 122.5, "PBE0-D3(BJ)": 134.0, "r²SCAN-D4": 135.0, "ωB97M(2)": 126.6, "CCSD(T)": 129.5}, "agreement": "The 5 values agree on its sign. They span 12 kJ/mol, or 10% of ωB97M-V's.", "its_parts_kJ_per_mol": {"ωB97M-V electronic energy": 142.5, "spin–orbit shift": 0.0, "PBE0-D3(BJ) zero-point energy": -24.0, "heating to 298 K": 4.0}, "PBE0-D3(BJ)_entropy_at_298_K_J_per_mol_K": 123, "ωB97M-V_Gibbs_energy_at_1_bar_kJ_per_mol": {"298 K": 86, "500 K": 60, "700 K": 34}, "D3(BJ)_dispersion's_part_of_PBE0's_value_kJ_per_mol": 3.7}, "barrier": {"path": "One step, in the reactant's spin, in which a hydrogen moves from the ligand's β carbon to the centre, through a four-membered ring. No other mechanism was searched, and one may be faster.", "search": "It's the lowest found in 16 tries with the learned potential OrbMol-v2, refined in PBE0-D3(BJ). It was followed downhill to both sides in PBE0-D3(BJ) too.", "check_against_measurements": "This reaction counts as unchecked, as the check had too few cases like it. A check on 9 measured activation energies (of β-hydride elimination from alkyls of B, Al and Ga, and of the decay of SiH4, Si2H6 and GeH4) missed its marks, as only 5 gave a saddle in PBE0. With ωB97M-V added for such saddles, 9 of the same cases give one, and ωB97M-V is off by a mean of 10 kJ/mol (6.3%), and most on Si2H6, whose saddle lies under its products. Its changes between like molecules are 83% off, and too few are clear for a verdict.", "from_the_separate_reactants_to_the_saddle_without_tunnelling": {"enthalpy_at_298_K_kJ_per_mol": {"ωB97M-V": 152.4, "PBE0-D3(BJ)": 150.0, "r²SCAN-D4": 139.8, "ωB97M(2)": 156.3, "CCSD(T)": 152.6}, "agreement": "The 5 values agree on its sign. They span 16 kJ/mol, or 11% of ωB97M-V's.", "its_parts_kJ_per_mol": {"ωB97M-V electronic energy": 170.0, "spin–orbit shift": 0.0, "PBE0-D3(BJ) zero-point energy": -16.5, "heating to 298 K": -1.2}, "PBE0-D3(BJ)_entropy_at_298_K_J_per_mol_K": -9, "ωB97M-V_Gibbs_energy_at_1_bar_kJ_per_mol": {"298 K": 155, "500 K": 156, "700 K": 157}, "D3(BJ)_dispersion's_part_of_PBE0's_value_kJ_per_mol": -0.8}, "saddle_in_PBE0-D3(BJ)": {"imaginary_wavenumber_cm⁻¹": 450, "breaking": [{"bond": "C–H", "length_Å": 1.776, "order": 0.35}, {"bond": "Zn–O", "length_Å": 2.107, "order": 0.08}], "forming": [{"bond": "Zn–H", "length_Å": 1.619, "order": 0.25}], "moving_hydrogen's_intrinsic_charge_e": -0.4, "centre's_intrinsic_charge_e": 1.19, "atoms_Å": "Zn 0.000 0.000 0.000; H 0.672 -0.937 -0.975; C -1.228 1.848 0.551; O -1.048 1.694 -0.684; H -0.446 0.538 1.460; H -0.628 2.571 1.123; H -2.182 1.572 1.022"}}, "rates": {"method": "Transition-state theory for this one path, with no tunnelling or recrossing. It's capped where the step or its reverse would outrun the collisions of hard spheres 5 Å across. It's the forward rate alone, in the high-pressure limit, so a small molecule at a reactor's pressure can be far slower, and a surface far faster. The rates aren't checked against measurements, and an error of 10 kJ/mol changes one 8-fold at 300 °C. The methods share their entropies, whose error can be tenfold too, and isn't in the spread.", "200 °C": {"log10_of_the_rate_per_s": {"ωB97M-V": -4.2, "PBE0-D3(BJ)": -4.0, "r²SCAN-D4": -2.9, "ωB97M(2)": -4.7, "CCSD(T)": -4.3}, "spread_across_methods_in_powers_of_ten": 1.8, "in_ωB97M-V": {"set_by": "the saddle", "ΔH_kJ_per_mol": 152, "log10_of_the_prefactor_of_exp(−ΔH/RT)_per_s": 12.6}}, "300 °C": {"log10_of_the_rate_per_s": {"ωB97M-V": -1.2, "PBE0-D3(BJ)": -1.0, "r²SCAN-D4": 0.0, "ωB97M(2)": -1.5, "CCSD(T)": -1.2}, "spread_across_methods_in_powers_of_ten": 1.5, "in_ωB97M-V": {"set_by": "the saddle", "ΔH_kJ_per_mol": 152, "log10_of_the_prefactor_of_exp(−ΔH/RT)_per_s": 12.7}}, "400 °C": {"log10_of_the_rate_per_s": {"ωB97M-V": 1.0, "PBE0-D3(BJ)": 1.2, "r²SCAN-D4": 1.9, "ωB97M(2)": 0.7, "CCSD(T)": 1.0}, "spread_across_methods_in_powers_of_ten": 1.3, "in_ωB97M-V": {"set_by": "the saddle", "ΔH_kJ_per_mol": 152, "log10_of_the_prefactor_of_exp(−ΔH/RT)_per_s": 12.8}}}, "species": [{"species": "ZnH(OMe)", "name": "hydrido(methoxo)zinc", "formula": "CH4OZn", "spin": "singlet", "starts_relaxed": {"by the learned potential": 32, "by DFT, until clearly higher": 3}, "in_PBE0-D3(BJ)": {"bonds_to_the_centre": [{"ligand": "H", "count": 1, "distances_Å": {"Zn–H": 1.495}, "bond_order": 0.68, "relaxed_force_constant_N_per_m": 244, "ligand's_intrinsic_charge_e": -0.44}, {"ligand": "OMe", "count": 1, "distances_Å": {"Zn–O": 1.759}, "bond_order": 0.38, "relaxed_force_constant_N_per_m": 352, "ligand's_intrinsic_charge_e": -0.76}], "angles_degrees": {"H–Zn–O": [175]}, "centre's_charge_e": {"intrinsic": 1.2, "Bader": 0.94}, "dipole_moment_D": 1.13, "highest_filled_level_eV": -7.35, "orbital_gap_eV": 6.81, "zero_point_energy_kJ_per_mol": 125.3, "entropy_at_298_K_J_per_mol_K": 296, "strongest_harmonic_infrared_bands_[cm⁻¹,km/mol]": [[489, 71], [503, 73], [1149, 205], [2044, 88], [2980, 118]], "atoms_Å": "Zn 0.000 0.000 0.000; H 1.025 -0.947 -0.536; C -1.463 1.716 1.744; O -1.270 1.111 0.498; H -1.622 0.987 2.549; H -0.622 2.358 2.038; H -2.355 2.349 1.696"}}, {"species": "ZnH2", "name": "zinc dihydride", "formula": "H2Zn", "spin": "singlet", "starts_relaxed": {"by the learned potential": 8, "by DFT, until clearly higher": 3}, "in_PBE0-D3(BJ)": {"bonds_to_the_centre": [{"ligand": "H", "count": 2, "distances_Å": {"Zn–H": 1.527}, "bond_order": 0.51, "relaxed_force_constant_N_per_m": 222, "ligand's_intrinsic_charge_e": -0.51}], "angles_degrees": {"H–Zn–H": [180]}, "centre's_charge_e": {"intrinsic": 1.02, "Bader": 0.73}, "dipole_moment_D": 0.0, "highest_filled_level_eV": -8.05, "orbital_gap_eV": 7.32, "zero_point_energy_kJ_per_mol": 31.2, "entropy_at_298_K_J_per_mol_K": 201, "strongest_harmonic_infrared_bands_[cm⁻¹,km/mol]": [[662, 300], [1944, 315]], "atoms_Å": "Zn 0.000 0.000 0.000; H 1.428 -0.131 0.524; H -1.428 0.131 -0.524"}}, {"species": "HCHO", "name": "formaldehyde", "formula": "CH2O", "smiles": "C=O", "spin": "singlet"}], "run_times": ["search over shapes, conformers and spins, with the learned potential OrbMol-v2, 3 runs (3 to 7 atoms): 12 to 37 s each on 4 vCPUs (AMD EPYC, Intel Xeon).", "PBE0-D3(BJ) relaxations and vibrations, in the DFT code, 3 runs (3 to 7 atoms): 8 to 137 s each on 4 vCPUs (AMD EPYC).", "single points in four functionals, with PBE0's charges and bond orders, in the DFT code, 4 runs (3 to 7 atoms): 10 to 60 s each on 4 vCPUs (AMD EPYC).", "CCSD(T) in a triple-zeta basis, and MP2 in a quadruple-zeta one, in the DFT code, 2 runs (7 atoms): 21 to 26 s each on 8 vCPUs (AMD EPYC).", "CCSD(T) in a triple-zeta basis, and MP2 in a quadruple-zeta one, in the DFT code, 2 runs (3 to 4 atoms): 4 to 8 s each on 4 vCPUs (AMD EPYC).", "search for the saddle point, with the learned potential OrbMol-v2 (7 atoms): 34 s on 4 vCPUs (AMD EPYC).", "PBE0-D3(BJ) saddle search and vibrations, in the DFT code (7 atoms): 201 s on 4 vCPUs (AMD EPYC)."]}